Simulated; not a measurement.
{"formula": "Ba(NH3)2Se2", "space_group": "P-1", "property": "refractive index and optical absorption", "method": {"name": "r²SCAN+rVV10 by independent particles, moved to HSE06's gap, without excitons, local fields, phonons or spin–orbit coupling", "program": "dft", "known_error": "In our tests on 54 crystals with direct gaps over 1.2 eV, it missed the refractive index measured below the gap by 3% on average, while Abbe numbers were about a quarter too high, and absorption near the edge was often only half the measured."}, "notes": ["Local fields would lower the index and the absorption most for light polarised perpendicular to its layers. In our tests on four layered semiconductors, that index less the one within the layers was 0.2 to 0.6 too high, so a large birefringence may be half the real one, and a small one many times too small or of the wrong sign.", "The onsets share the error of HSE06's gap. In our tests on 150 semiconductors to which it gave 1 to 4 eV, HSE06 missed the measured gap by 0.3 eV on average, and was up to about 1 eV too narrow in ionic ones.", "Coordinates of k are in the reciprocal axes of the conventional cell.", "The remaining notes are on the crystal's structure and ground state.", "The gap in r²SCAN+rVV10 is typically 20 to 30% too narrow, by our tests."], "caution": "The crystal's structure or ground state is in some doubt; see the notes after the results.", "structure": {"cell": {"a": 4.568, "b": 4.553, "c": 7.868, "alpha": 81.77, "beta": 74.03, "gamma": 90.12}, "sites": [["Ba", "1a", 0, 0, 0], ["N", "2i", 0.2072, 0.1844, 0.6016], ["H", "2i", 0.0933, 0.3745, 0.6208], ["H", "2i", 0.1927, 0.132, 0.4827], ["H", "2i", 0.4298, 0.2386, 0.5862], ["Se", "2i", 0.435, 0.4387, 0.1587]], "relaxed_in": "r²SCAN+rVV10", "starting_structure": "a calculated one from the Alexandria database"}, "values": {"refractive_index_at_long_wavelengths": 1.99, "electronic_permittivity": 3.95, "refractive_index_at_589_nm": 2.06, "refractive_index_at_589_nm_by_polarisation": {"along a": 1.98, "at 8° from b": 1.98, "nearly perpendicular to the ab plane": 2.22}, "birefringence_at_long_wavelengths": 0.211, "birefringence_at_589_nm": 0.237, "abbe_number": null, "onset_of_direct_absorption_at_1_per_μm_eV": 2.79, "onset_above_band_gap_eV": 0.36, "onset_of_direct_absorption_at_10_per_μm_eV": 4.99, "direct_absorption_at_589_nm_per_μm": 0, "efficiency_of_an_ideal_solar_cell_0.5_μm_thick_by_direct_absorption_percent": 5.6}, "ground_state": {"method": "r²SCAN+rVV10", "program": "dft", "energy_above_hull_meV_per_atom": 10, "magnetic_order": "none"}, "notes_on_the_results": {"notes": ["Every transition is moved up by 0.72 eV, which makes the least direct gap 2.74 eV, as in HSE06. The band gap in HSE06 is 2.42 eV, and without phonons nothing is absorbed between the two.", "The transition across r²SCAN+rVV10's least direct gap, at the zone-boundary point k = (0, 0, 0.5), is weak: its Kane energy 2|p|²/m is 0.45 eV, as a mean over polarisations. That is summed over the 2 transitions within about 0.03 eV of the lowest. The first transition at that point whose mean Kane energy is 1 eV or more lies 2.07 eV higher.", "Some polarisation reaches 1 per μm at 2.75 eV, and at 3.09 eV all of them do, a spread of 0.33 eV. The first polarisation lies at 26° from b and the last at 18° from c, 84° apart.", "Up to 10 eV, the mean ε₂, smoothed by 0.1 eV, has peaks of 0.43 at 3.9 eV, 9.1 at 5.8 eV, 5.8 at 6.7 eV and 4.2 at 8.6 eV.", "The mean index rises by 0.0693 from 656 to 486 nm, for an Abbe number of 15.4, which doesn't count, since the crystal absorbs at or near those wavelengths.", "Sunlight (AM1.5G) offers 7.2 mA/cm² above the band gap of 2.42 eV, of which a film 500 nm thick on a mirror, with no reflection at its front, absorbs 2.9 by direct transitions. With only the radiative loss of a perfect absorber with that gap, a film's efficiency would be 5.6%. With so indirect a gap a real film also absorbs with a phonon's help, as silicon does, and could be far more efficient.", "The remaining notes are on the crystal's structure and ground state.", "The crystal's relaxation moved far from the starting structure."]}, "run_times": {"this_property": ["HSE06 single point with band energies (11 atoms, 75 k-points, bands at 7 k-points): 20 s on 16 vCPUs (Intel Xeon).", "r²SCAN+rVV10 single point with independent-particle optics (11 atoms, 120 k-points, 60-point k-mesh for the optics, 68 bands, k·p interpolation between the k-points): 31 s on 4 vCPUs (AMD EPYC).", "r²SCAN+rVV10 single point with independent-particle optics (11 atoms, 120 k-points, 1 k-point for the optics, 22 empty bands): 18 s on 4 vCPUs (AMD EPYC).", "Together these used 8.6 vCPU-minutes."]}}